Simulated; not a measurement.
{"formula": "CaTa4O11", "space_group": "P6_322", "property": "an insulator's gap by self-consistent GW, the same whatever the starting functional", "method": {"name": "QSGW, starting from the crystal as relaxed in r²SCAN", "program": "VASP 6.6.1; our DFT code", "as_run": ["QSGW, by VASP on top of our DFT code's G₀W₀, on the structure that r²SCAN relaxed in our DFT code, without spin–orbit coupling or phonons. Starting from HSE06, the levels and orbitals are iterated in both G and the screening."], "by_quantity": ["band gap, least direct gap: QSGW"], "in_general": "Quasiparticle self-consistent GW iterates the levels and orbitals until they reproduce themselves, so it doesn't depend on the starting functional. Its screening lacks the attraction between electrons and holes and is too weak, so its gaps were 0.55 eV wider than measured ones on average over 154 crystals (Großmann and colleagues, 2025). Spin–orbit coupling and phonons, which both narrow gaps, are left out. Our DFT code calculates the first step and VASP the further cycles. Our own scripts extrapolate the first step in plane waves and k-points, add the cycles' change, corrected for their coarse mesh, and interpolate onto denser bands."}, "notes": ["QSGW, by VASP on top of our DFT code's G₀W₀, on the structure that r²SCAN relaxed in our DFT code, without spin–orbit coupling or phonons. Starting from HSE06, the levels and orbitals are iterated in both G and the screening."], "structure": {"cell": {"a": 6.222, "c": 12.287}, "sites": [["Ca", "2c", "1/3", "2/3", 0.25], ["Ta", "2d", "1/3", "2/3", 0.75], ["Ta", "6g", 0.6414, 0, 0], ["O", "4f", "1/3", "2/3", 0.034], ["O", "6g", 0.2457, 0, 0], ["O", "12i", 0.0545, 0.4343, 0.6557]], "relaxed_in": "r²SCAN", "starting_structure": "a measured one from the Crystallography Open Database"}, "values": {"band_gap_by_QSGW_in_eV": 6.66, "least_direct_gap_by_QSGW_in_eV": 6.76}, "notes_on_the_results": {"notes": ["Band gap by QSGW: 6.66 eV, indirect, from A to a point near k = (0.32, 0.32, 0.2). The least direct gap is 6.76 eV, at a point near k = (0, 0, 0.25). Here k is in the reciprocal axes of the conventional cell.", "Between the two edge states HSE06 gives a gap of 5.15 eV, one step of GW from it gives 5.87 and QSGW gives 6.66.", "Spin–orbit coupling narrows r²SCAN's gap by 0.21 eV, which isn't included."], "on_the_method": {"caveats": ["The numerical error is about ±0.21 eV, its largest part from interpolating between the mesh's k-points."], "uncertainty_of_the_calculation": {"band gap": "0.21 eV"}}}, "run_times": {"this_calculation": ["Our DFT code, G₀W₀@HSE06 quasiparticle energies with their ground state (32 atoms, 4 k-points, 1,063 bands, 100 eV screening cutoff): 80 s on 4 vCPUs (AMD EPYC).", "Our DFT code, G₀W₀@HSE06 quasiparticle energies with their ground state (32 atoms, 18 k-points, 1,063 bands, 100 eV screening cutoff): 3.8 min on 16 vCPUs (AMD EPYC).", "Our DFT code, G₀W₀@r²SCAN quasiparticle energies with their ground state, 2 runs (32 atoms, 4 k-points): 39 s (1,063 bands, 100 eV screening cutoff) and 66 s (1,190 bands, 105 eV screening cutoff) on 4 vCPUs.", "Our DFT code, G₀W₀@r²SCAN quasiparticle energies with their ground state (32 atoms, 4 k-points, 2,166 bands, 165 eV screening cutoff): 65 s on 16 vCPUs (AMD EPYC).", "Our DFT code, G₀W₀@r²SCAN quasiparticle energies with their ground state (32 atoms, 4 k-points, 4,105 bands, 260 eV screening cutoff): 3.1 min on 60 vCPUs (Intel Xeon).", "Our DFT code, r²SCAN single point with band energies, 2 runs (32 atoms, 32 k-points): 24 s (bands at 4 k-points) and 33 s (bands at 2 k-points) on 4 vCPUs.", "Our DFT code, r²SCAN+SOC single point with band energies (32 atoms, 32 k-points, with a search for the band edges over many further k-points): 40 s on 16 vCPUs (AMD EPYC)."]}}